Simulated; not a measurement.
{"formula": "Cu2Ga2Se3S", "space_group": "C2", "property": "self-trapping of a carrier as a small polaron", "of": {"carrier": "hole"}, "method": {"name": "r²SCAN supercell at one k-point, searched from several distortions in PBEsol, with the carrier's self-interaction avoided by taking its energy from an orbital of the distorted, neutral cell and its forces from a run with a twentieth of it", "program": "VASP 6.6.1, with our DFT code for the permittivities", "known_error": "In 34 cases in oxides and halides, of which only three were free holes, it agreed with measurement on whether a carrier traps itself."}, "notes": ["A starting distortion around a single atom was calculated for Cu, Se and S, and for no other element.", "Only a few of the crystal's bonds and sites were distorted, so a trap elsewhere isn't ruled out.", "The remaining notes are on the crystal's structure and ground state.", "r²SCAN puts Cu's and Ag's filled d levels too high, so such a compound's gap is typically 0.6 to 1.1 eV too narrow, and can close."], "values": {"trapping_energy_eV": 0.0}, "structure": {"cell": {"a": 12.236, "b": 5.542, "c": 5.526, "beta": 116.53}, "sites": [["Cu", "4c", 0.1177, 0, 0.8518], ["Ga", "4c", 0.1232, 0.4804, 0.3787], ["Se", "2a", 0, 0.7396, 0], ["Se", "4c", 0.2502, 0.735, 0.7568], ["S", "2b", 0, 0.2409, 0.5]], "relaxed_in": "r²SCAN", "starting_structure": "a calculated one from the Open Quantum Materials Database"}, "ground_state": {"method": "r²SCAN", "program": "our DFT code", "energy_above_hull_meV_per_atom": 4, "magnetic_order": "none"}, "notes_on_the_results": {"notes": ["The supercell has 48 atoms, and its images lie 10.3 Å apart. In that cell, at one mean-value k-point, away from Γ, VASP relaxed seven starting distortions with PBEsol, in which none bound the hole, and then the likeliest of them with r²SCAN. In r²SCAN, at that k-point, the undistorted cell's highest filled orbital is 58% on Cu, 30% on Se and 7% on S, counting only what lies within spheres about the atoms.", "No self-trapped hole was found. From the likeliest starting structure it spread too far to count as localised in both functionals, even when the forces that it exerts on the atoms were artificially increased. So the trapping energy is given as 0. A large polaron, wider than the cell, isn't ruled out."]}, "run_times": {"this_property": ["Our DFT code, r²SCAN single point (8 atoms, 60 k-points): 14 s on 4 vCPUs (AMD EPYC).", "Our DFT code, r²SCAN DFPT Γ-point phonons, permittivity and Born charges with their ground state (8 atoms, 245 k-points, further k-points of its own for the field's response): 2.4 min on 16 vCPUs (AMD EPYC)."]}}